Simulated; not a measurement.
{"formula": "Ba2MgWO6", "space_group": "Fm-3m", "property": "the optical frequencies, with the atoms that move in each", "method": {"name": "lattice dynamics at Γ, starting from the crystal as relaxed in r²SCAN0", "program": "our DFT code", "run_in": "r²SCAN0", "as_run": ["Our DFT code calculated the vibrations at Γ by perturbation theory in r²SCAN0, for the relaxed crystal."], "in_general": "The harmonic frequencies at the zone centre of the primitive cell are calculated in the ground state's own method and magnetic order, for a metal or an insulator. They leave out the longitudinal shift, anharmonicity and the rest of the zone, so they can't show that a crystal is stable. Against 15 or more crystals' measurements, r²SCAN's and HSE06's highest frequency was typically 2 or 3% off, more if soft. Our DFT code gives the force constants, or VASP the forces on displaced atoms, from which our own scripts take them. The scripts impose the crystal's symmetry and the acoustic sum rule, and find the modes."}, "notes": ["Our DFT code calculated the vibrations at Γ by perturbation theory in r²SCAN0, for the relaxed crystal."], "values": {"lowest_optical_vibration_at_Γ_in_cm⁻¹": 127, "highest_vibration_at_Γ_without_the_longitudinal_shift_in_cm⁻¹": 850}, "structure": {"cell": {"a": 8.07}, "sites": [["Ba", "8c", 0.25, 0.25, 0.25], ["Mg", "4a", 0, 0, 0], ["W", "4b", 0.5, 0.5, 0.5], ["O", "24e", 0.2627, 0, 0]], "relaxed_in": "r²SCAN0", "starting_structure": "a measured one from the Crystallography Open Database"}, "notes_on_the_results": {"notes": ["Optical vibrations at Γ in cm⁻¹, each with the element that has the largest share of its kinetic energy: 127 (×3, 100% Ba), 143 (×3, 52% Ba), 156 (×3, 100% O), 281 (×3, 100% O), 285 (×3, 57% Mg), 336 (×3, 36% Mg), 458 (×3, 100% O), 569 (×2, 100% O), 606 (×3, 96% O), 850 (100% O). In a polar crystal these are the transverse frequencies.", "Each element's frequency in cm⁻¹, if one of its atoms moved in every primitive cell, all in step, with the other atoms held, as a root mean square over sites and directions: Ba 117, Mg 303, W 237 and O 446. The root mean square of all the frequencies at Γ, with the three acoustic ones as zero, is 370 cm⁻¹."]}, "run_times": {"this_calculation": ["Our DFT code, r²SCAN0 DFPT Γ-point phonons with their ground state (10 atoms, 4×4×4 k-mesh): 3.5 min on 16 vCPUs (AMD EPYC)."]}}